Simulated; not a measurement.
{"formula": "Zn5In2S8", "space_group": "I-4m2", "property": "Seebeck coefficient against doping and temperature", "of": {"carriers": "electrons"}, "method": {"name": "Boltzmann equation at a constant relaxation time, on HSE06's bands with spin–orbit coupling, as our own script fitted them to its levels and r²SCAN's", "program": "The DFT code and BoltzTraP2 26.3.1", "known_error": "In our only tests with gaps over 1 eV in r²SCAN, on three oxides and TiCoSb, whose gaps reach 2.2 eV, it fell short of all 14 measured coefficients, typically by a third."}, "notes": ["BoltzTraP2 interpolated the bands from 105 k-points that symmetry leaves distinct, and misses further points near the edges by about 1 meV.", "Each mass is that of one parabolic band with as many electrons and the same conductivity or Seebeck coefficient.", "The values without an axis are for grains of all orientations side by side.", "While one sign of carrier conducts, the coefficient depends on how the relaxation time changes with energy, and not on its length. The second set of values has scattering in proportion to the density of states, which in doped crystals missed measurements by more, nearly always falling short, and sometimes had the wrong sign.", "Doping only moves the Fermi level in the static crystal's bands, which is crude at 10²¹ per cm³. Phonon drag and polarons are left out, and whether the crystal can be so doped or so heated isn't calculated.", "The remaining notes are on the crystal's structure and ground state.", "The gap in r²SCAN is typically 20 to 30% too narrow, by our tests."], "caution": "Some of these results are doubtful; see the notes after them.", "values": {"net_doping_per_cm3": [1e+18, 1e+19, 1e+20, 1e+21], "seebeck_coefficient_microvolt_per_K": {"300 K": [-292, -120, -32, null], "600 K": [-382, -195, -63, null], "900 K": [-438, -246, -95, null]}, "seebeck_coefficient_with_scattering_by_density_of_states_microvolt_per_K": {"300 K": [-242, -83, -13, null], "600 K": [-329, -146, -27, null], "900 K": [-380, -190, -42, null]}, "seebeck_coefficient_by_axis_microvolt_per_K": {"a": {"300 K": [-292, -120, -32, null], "600 K": [-382, -195, -63, null], "900 K": [-438, -246, -95, null]}, "c": {"300 K": [-292, -120, -32, null], "600 K": [-382, -194, -63, null], "900 K": [-438, -246, -95, null]}}, "conductivity_over_relaxation_time_1e18_per_ohm_m_s": {"300 K": [0.13, 1.3, 10, null], "600 K": [0.12, 1.2, 10, null], "900 K": [0.12, 1.1, 9.8, null]}, "conductivity_over_relaxation_time_by_axis_1e18_per_ohm_m_s": {"a": {"300 K": [0.13, 1.3, 10, null], "600 K": [0.12, 1.2, 10, null], "900 K": [0.12, 1.1, 9.7, null]}, "c": {"300 K": [0.13, 1.3, 10, null], "600 K": [0.13, 1.2, 10, null], "900 K": [0.12, 1.2, 9.9, null]}}, "fermi_level_above_the_conduction_band_bottom_eV": {"300 K": [-0.02, 0.07, 0.33, null], "600 K": [-0.1, 0.04, 0.32, null], "900 K": [-0.2, -0.01, 0.3, null]}, "conductivity_mass_in_electron_masses": {"300 K": [0.21, 0.22, 0.27, null], "600 K": [0.23, 0.23, 0.28, null], "900 K": [0.24, 0.25, 0.29, null]}, "seebeck_mass_in_electron_masses": {"300 K": [0.21, 0.21, 0.23, null], "600 K": [0.21, 0.21, 0.23, null], "900 K": [0.22, 0.22, 0.24, null]}, "highest_power_factor_over_relaxation_time_1e10_W_per_m_K2_s": {"300 K": 1.8, "600 K": 5.0, "900 K": 9.3}, "doping_at_that_power_factor_per_cm3": {"300 K": 8e+18, "600 K": 2e+19, "900 K": 2e+20}, "seebeck_coefficient_at_that_power_factor_microvolt_per_K": {"300 K": -137, "600 K": -136, "900 K": -69}, "with_a_coefficient_of_at_least_100_microvolt_per_K": {"highest_power_factor_over_relaxation_time_1e10_W_per_m_K2_s": {"900 K": 9.1}, "doping_at_that_power_factor_per_cm3": {"900 K": 5e+19}, "seebeck_coefficient_at_that_power_factor_microvolt_per_K": {"900 K": -131}}, "gap_of_these_bands_eV": 2.62}, "structure": {"cell": {"a": 7.689, "c": 10.97}, "sites": [["Zn", "2a", 0, 0, 0], ["Zn", "8h", 0.2386, 0.7386, 0.25], ["In", "4f", 0, 0.5, 0.0112], ["S", "8i", 0.2282, 0, 0.6255], ["S", "8i", 0.2428, 0, 0.1299]], "relaxed_in": "r²SCAN", "starting_structure": "a calculated one, made by putting other elements into a structure from the Materials Project or the Crystallography Open Database and relaxing it with the learned potential PET-OMat"}, "ground_state": {"method": "r²SCAN", "program": "dft", "energy_above_hull_meV_per_atom": 27, "magnetic_order": "none"}, "notes_on_the_results": {"notes": ["The bands are r²SCAN's, corrected by a fit to HSE06's own levels at 35 k-points. Near the edges the fit misses a point that is left out of it by about 4 meV, on average.", "The bands have a gap of 2.62 eV, against a gap of 2.00 eV in r²SCAN with spin–orbit coupling.", "Within 0.3 eV of their bottom, the conduction bands have minima at Γ (one valley).", "A null Seebeck coefficient at one doping is where the Fermi level would lie over 0.5 eV beyond the gap, which wasn't calculated.", "The highest power factor is sought among the dopings of 10¹⁷ to 10²¹ per cm³ that give the coefficient the carriers' own sign, and leave the Fermi level within 0.5 eV of the gap. At 900 K it is still rising at one of those limits. At 900 K its coefficient is under 100 μV/K in size, so the carriers' own conduction of heat would leave a poor thermoelectric."]}, "run_times": {"this_property": ["r²SCAN+SOC single point with band energies, 5 runs (15 atoms, 3×3×3 k-mesh): from 11 s (bands at 18 k-points) to 70 s (bands at 60 k-points) on 16 vCPUs, summing to 2.3 min.", "Gaussian-process model of a hybrid's correction to the bands, 3 runs: 1 to 4 s each on 4 vCPUs (AMD EPYC), summing to 7 s.", "HSE06+SOC single point with band energies, 2 runs (15 atoms, 16 k-points, light settings): 5.5 min (bands at 12 k-points) and 7.1 min (bands at 18 k-points) on 16 vCPUs (Intel Xeon).", "BoltzTraP2, band interpolation and Boltzmann transport (15 atoms, 20 bands, 105 irreducible k-points): 12 s on 4 vCPUs (AMD EPYC).", "BoltzTraP2, band interpolation and search for valleys (15 atoms, 20 bands, 105 irreducible k-points): 7 s on 4 vCPUs (AMD EPYC).", "Together these used 4.0 vCPU-hours."]}}